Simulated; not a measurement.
{"formula": "MgV2Pt9", "space_group": "P4/mmm", "property": "magnetocrystalline anisotropy and orbital moments", "method": {"name": "r²SCAN with spin–orbit coupling, in the projected form, by second variation, summed by tetrahedra", "program": "dft", "known_error": "On 20 ferromagnetic metals in our tests, given their measured structures and orders, it had the measured easy direction for 16 and the anisotropy constant within a factor of two for 10, but another order can reverse its sign. r²SCAN has no unique form for spins that can tilt. On 60 random magnets with small cells, in the DFT code but with smearing, older PAW data and coarser k-meshes, the spin–orbit part in its multicollinear form, which we trust less, differed from the projected form's by a median of 21%, and had the other sign for 6. In the projected form, second variation came within 10% of self-consistent runs for 56 of the 58 of those that had both."}, "notes": ["With so heavy an element, second variation can be a third off a self-consistent result.", "The anisotropy is for 0 K, and includes the dipolar energy. We haven't tested the orbital moments against measurements.", "An element's sites are numbered as they come in the structure.", "The remaining notes are on the crystal's structure and ground state.", "r²SCAN can give a metal moments that are too large, or that the real one lacks, and can choose the wrong order."], "values": {"anisotropy_constant_MJ_per_m3": 2.18, "anisotropy_energy_meV_per_magnetic_atom": 1.2, "easy_axis": "c", "direction_is_clear_of_the_k_point_error": true, "orbital_moments_μB": {"spins along c": {"V": 0.048, "Pt3": 0.05, "Pt4": 0.025}, "spins along a": {"V": 0.04, "Pt3": 0.036, "Pt4": 0.017}}}, "structure": {"cell": {"a": 3.895, "c": 11.767}, "sites": [["Mg", "1a", 0, 0, 0], ["V", "2g", 0, 0, 0.3292], ["Pt", "1c", 0.5, 0.5, 0], ["Pt", "2e", 0, 0.5, 0.5], ["Pt", "2h", 0.5, 0.5, 0.3354], ["Pt", "4i", 0, 0.5, 0.1718]], "relaxed_in": "r²SCAN", "starting_structure": "a calculated one from the Alexandria database"}, "ground_state": {"method": "r²SCAN", "program": "dft", "energy_above_hull_meV_per_atom": 0, "magnetic_order": "antiferromagnetic"}, "notes_on_the_results": {"notes": ["In the calculated order, spins are parallel out to 3.90 Å, and opposed in all of the V–V pairs at 4.02 Å and in none at 5.51 Å. The real crystal's pattern can be another.", "Spin–orbit coupling is added to the collinear state by second variation. In r²SCAN the spin moments within atomic spheres are V ±1.41, Pt3 ±0.03 μB.", "The easy axis is c. Spins at right angles to it, along a, cost 1.21 meV per magnetic atom more, so K = 2.18 MJ/m³, to within about 0.12 from the k-points and how they are summed.", "In meV per magnetic atom, the energy along a less that along c is made of +1.21 from spin–orbit coupling in second variation with smearing, +0.02 from removing the smearing and −0.01 from the dipolar fields between the atoms (without a sample's shape). Half the change in each element's spin–orbit energy is Mg +0.00, V −0.10, Pt +1.28. That splits what two elements cause together equally between them, and would add up to the first part if second order were exact.", "Orbital moments are means over a site's atoms, projected on orthogonalised (Löwdin) atomic orbitals, in second variation, and positive where parallel to the atom's spin.", "The dipolar part is summed over the spin density of the run without spin–orbit coupling. It leaves out each atom's field on itself, taking an atom to be all the points that lie nearest to it.", "In its projected form, r²SCAN sees the spin density only along the direction that is being tested, so a tilt of the spins away from that direction has no exchange field.", "The finest k-mesh has 1,600 points. The directions' energies are summed on it by tetrahedra, which have no smearing but converge more slowly with the k-mesh. The density, the spin and orbital moments and the elements' shares have a Gaussian smearing of 0.1 eV. The PAW data and the cutoff, of 627 eV, are the defaults of the DFT code."]}, "run_times": {"this_property": ["r²SCAN single point (12 atoms, 200 k-points, spin-polarised): 35 s on 4 vCPUs (Intel Xeon).", "NumPy and SciPy, dipolar sum over the spin density: 6 s on 4 vCPUs (Intel Xeon).", "r²SCAN single point with force-theorem magnetic anisotropy, continued from the converged state (12 atoms, 200 k-points, 1,600-point k-mesh for the non-self-consistent bands, spin-polarised): 4.9 min on 4 vCPUs (Intel Xeon).", "Together these used 22 vCPU-minutes."]}}